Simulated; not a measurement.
{"formula": "Sr1.125Ca1.875SiO", "space_group": "Pnma", "property": "random alloy", "of": {"alloy": "(Sr1-xCax)3SiO", "x": 0.625}, "method": {"name": "r²SCAN+rVV10 on a special quasirandom cell of 120 atoms, at 0 K and without the entropy of mixing; the gap is HSE06's without spin–orbit coupling, self-consistent on one k-point, plus what a dense mesh adds in the end members, and with degenerate band edges averaged", "program": "The DFT code, and icet 4.0 for the arrangement", "known_error": "In our tests on 27 semiconductors to which it gave under 1 eV, HSE06 missed the measured gap by 0.2 eV on average."}, "notes": ["The distances are means over each shared site's 2 nearest atoms in the structure that is given, and leave out any bond that the cell has formed since.", "Sr is spread evenly over 2 kinds of site, though real atoms may prefer one."], "caution": "Some of these results are doubtful; see the notes after them.", "values": {"band_gap_eV": 0.58, "band_gap_with_spin_orbit_eV": 0.58, "gap_type": "direct", "valence_top_at": "Γ", "conduction_bottom_at": "Γ", "bowing_at_this_x_eV": null, "end_members_gaps_in_this_structure_eV": {"Sr3SiO": 0.7, "Ca3SiO": 0.57}, "mixing_energy_meV_per_atom": 20.9, "interaction_parameter_eV_per_shared_site": 0.149, "formation_energy_eV_per_atom": -1.599, "density_g_per_cm3": 3.24, "volume_Å3_per_atom": 22.35, "volume_above_vegards_law_percent": 0.3, "mean_lengths_of_the_given_structures_bonds_Å": {"Sr–O": 2.5, "Ca–O": 2.38}}, "structure": {"cell": {"a": 6.822, "b": 9.628, "c": 6.804}, "sites": [[{"Sr": 0.375, "Ca": 0.625}, "4c", 0.0005, 0.25, 0.0133], [{"Sr": 0.375, "Ca": 0.625}, "8d", 0.2386, 0.0065, 0.7385], ["Si", "4c", 0.5008, 0.25, 0.0007], ["O", "4a", 0, 0, 0]], "relaxed_in": "r²SCAN+rVV10", "starting_structure": "one between the relaxed Sr3SiO and Ca3SiO, both begun in the structure of Sr3SiO, which is a measured one from the Crystallography Open Database"}, "ground_state": {"method": "r²SCAN+rVV10", "program": "dft", "energy_above_hull_meV_per_atom": 44}, "notes_on_the_results": {"notes": ["The cell didn't keep the structure that is given, since the atoms of one kind of site moved 0.30 Å together, so its values are those of a distorted form.", "The bowing has no value, since the cell left the end members' symmetry. Taken as they stand, the gaps would give 0.15 eV.", "Among measured and predicted phases the hull is of SrCaSi (Pnma), CaO (Fm-3m) and Sr2Si (Pnma), and lies 23 meV per atom below the end members in this structure, from which the mixing energy is taken.", "The structure is the supercell's average, in Sr3SiO's symmetry, and the atoms lie up to 0.49 Å from its sites. A learned potential took the relaxation's first steps, and DFT finished it.", "The formation energy is relative to fcc Ca, fcc Sr (ferromagnetic in r²SCAN+rVV10, unlike the real metal; the moments lower that metal by about 8 meV per Sr atom), diamond Si and O₂ molecules."]}, "run_times": {"this_property": ["r²SCAN+rVV10 single point (20 atoms, 24 k-points, spin-polarised): 26 s on 4 vCPUs (AMD EPYC).", "r²SCAN+rVV10 single point (20 atoms, 72 k-points): 9 s on 16 vCPUs (AMD EPYC).", "r²SCAN+rVV10 relaxation (20 atoms, 36 k-points, 5 steps): 12 s on 16 vCPUs (AMD EPYC).", "r²SCAN+rVV10 single point with band energies, 2 runs (20 atoms, 54 k-points): 6 s (bands at 5 k-points) and 16 s (bands at 74 k-points) on 16 vCPUs (AMD EPYC).", "The learned potential PET-MAD, first guess at the structure, which DFT may not use (20 atoms): 12 s on 4 vCPUs (AMD EPYC).", "r²SCAN+rVV10 single point, 4 runs (20 atoms): from 17 s (36 k-points, light settings) to 45 s (24 k-points, spin-polarised) on 4 vCPUs (Intel Xeon), summing to 2.1 min.", "r²SCAN+rVV10 single point (20 atoms, 36 k-points, spin-polarised, light settings): 13 s on 16 vCPUs (Intel Xeon).", "r²SCAN+rVV10 relaxation, 4 runs: from 15 s (20 atoms, 96 k-points, 2 steps) to 5.1 min (120 atoms, 2×2×2 k-mesh, 8 steps) on 16 vCPUs (Intel Xeon), summing to 6.0 min.", "r²SCAN+rVV10 single point with band energies, 4 runs: from 11 s (20 atoms, 72 k-points, bands at 90 k-points) to 55 s (120 atoms, 1 k-point, bands at 1 k-point) on 16 vCPUs, summing to 92 s.", "r²SCAN+rVV10 single point with band energies, 2 runs (20 atoms, 6 k-points, bands at 1 k-point): 12 to 13 s each on 4 vCPUs (Intel Xeon).", "The learned potential PET-MAD, relaxations of the shaken end members, with the choice of their supercell (120 atoms): 54 s on 4 vCPUs (AMD EPYC).", "HSE06 single point with band energies (20 atoms, 32 k-points, bands at 1 k-point): 41 s on 32 vCPUs (Intel Xeon).", "HSE06 single point with band energies, 3 runs (20 atoms, bands at 1 k-point): from 22 s to 42 s (both of those: 6 k-points) on 16 vCPUs (Intel Xeon), summing to 94 s.", "icet and the learned potential PET-MAD, search for a special quasirandom structure, and its relaxation to start DFT from (120 atoms): 79 s on 4 vCPUs (AMD EPYC).", "r²SCAN+rVV10+SOC single point with band energies, 2 runs (20 atoms, 6 k-points, bands at 1 k-point): 12 to 14 s each on 16 vCPUs (Intel Xeon).", "HSE06 single point with unfolded bands (120 atoms, 1 k-point, bands at 1 k-point): 11 min on 32 vCPUs (AMD EPYC).", "Together these used 9.5 vCPU-hours.", "Its runs, timed or not, include those on its pure end members."]}}